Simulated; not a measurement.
{"formula": "MnCrS4", "space_group": "C2/m", "property": "band gap", "method": {"name": "HSE06, without phonons or spin–orbit coupling", "program": "dft", "known_error": "In our tests HSE06 left no gap in two magnets that are measured to have one of about 1 eV or more."}, "notes": ["The calculation keeps the crystal's symmetry, so it could miss a gap that needs orbitals or charges to order, or atoms to pair.", "The remaining notes are on the crystal's structure and ground state.", "Without a U, r²SCAN+rVV10 can turn an insulating sulfide or selenide with moments into a metal, as r²SCAN did GaV₄S₈ in our tests, though most such metals had no gap in HSE06 either.", "r²SCAN+rVV10 can give a metal moments that are too large, or that the real one lacks, and can choose the wrong order."], "values": {"band_gap_eV": 0.0}, "structure": {"cell": {"a": 12.137, "b": 3.373, "c": 5.846, "beta": 118.65}, "sites": [["Mn", "2a", 0, 0, 0], ["Cr", "2d", 0, 0.5, 0.5], ["S", "4i", 0.1234, 0, 0.4532], ["S", "4i", 0.3772, 0, 0.0409]], "relaxed_in": "r²SCAN+rVV10", "starting_structure": "a calculated one from the Alexandria database"}, "ground_state": {"method": "r²SCAN+rVV10", "program": "dft", "energy_above_hull_meV_per_atom": 58, "band_gap_eV": 0.0, "magnetic_order": "ferromagnetic"}, "notes_on_the_results": {"notes": ["Neither spin has a gap at the Fermi level in HSE06."]}, "run_times": {"this_property": ["HSE06 single point with band energies, 2 runs (6 atoms, 135 k-points, bands at 10 k-points, spin-polarised): 3.4 min each on 16 vCPUs (AMD EPYC).", "PBEsol+U single point, 6 runs (6 atoms, 36 k-points, spin-polarised): 7 to 9 s each on 4 vCPUs (AMD EPYC), summing to 46 s.", "PBEsol+U search for the lowest filling of the orbitals (6 atoms, 36 k-points, spin-polarised, light settings): 31 s on 4 vCPUs (AMD EPYC).", "Together these used 1.9 vCPU-hours."]}}